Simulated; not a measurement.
{"formula": "ZnWO4", "space_group": "P2/c", "property": "sound speeds, the Debye temperature, and rough estimates of the thermal conductivity", "method": {"name": "Christoffel's equation for sound, starting from the crystal as relaxed in vdW-DF-cx", "program": "VASP 6.6.1", "run_in": "vdW-DF-cx", "by_quantity": ["Debye temperature, longitudinal speed of sound, transverse speed of sound: vdW-DF-cx, from the elastic constants"], "in_general": "The elastic constants, from strained cells in the ground state's own method, give the speeds and the Debye temperature. Cahill's model gives the conductivity of a glass, and Slack's formula a rough one for the crystal, with no scattering calculated and the anharmonicity guessed from Poisson's ratio. In our test on 51 measured crystals, with r²SCAN's elastic constants, Slack's was typically off by a factor of 2.6, either way. The ground state's own program gives the stresses. Our own scripts fit the elastic constants to them, and apply the published formulas."}, "structure": {"cell": {"a": 4.672, "b": 5.724, "c": 4.921, "beta": 90.56}, "sites": [["Zn", "2e", 0, 0.1784, 0.25], ["W", "2f", 0.5, 0.6814, 0.25], ["O", "4g", 0.243, 0.123, 0.5968], ["O", "4g", 0.2822, 0.3948, 0.0649]], "relaxed_in": "vdW-DF-cx", "starting_structure": "a measured one from the Crystallography Open Database"}, "values": {"longitudinal_sound_speed_of_a_polycrystal_in_km/s": 5.39, "shear_sound_speed_of_a_polycrystal_in_km/s": 2.65, "Debye_mean_of_the_sound_speeds_in_km/s": 2.95, "highest_sound_speed_in_any_direction_in_km/s": 6.09, "lowest_sound_speed_in_any_direction_in_km/s": 1.94, "acoustic_impedance_of_a_polycrystal_in_MRayl": 42.6, "Debye_temperature_from_the_elastic_constants_in_K": 396, "least_lattice_thermal_conductivity_at_300_K_by_Cahill's_model_in_W/(m_K)": 1.05, "lattice_thermal_conductivity_at_300_K_by_Slack's_formula_in_W/(m_K)": 3.3}, "notes_on_the_results": {"notes": ["Sound, from the elastic constants by VASP's vdW-DF-cx: in a polycrystal 5.39 km/s lengthwise and 2.65 in shear, from a bulk modulus of 155 GPa, a shear modulus of 55.6 GPa and a density of 7.90 g/cm³. Its acoustic impedance is 42.6 MRayl.", "The three waves' speeds in km/s are 5.38, 2.96 and 1.95 along a; 5.17, 2.95 and 1.94 along b; 6.01, 2.97 and 2.94 along c. Over all directions they range from 1.94 to 6.09.", "Debye temperature: 396 K, from a mean speed of 2.95 km/s, which is over the single crystal's directions and weights the slowest waves most.", "Cahill's model gives 1.05 W/(m K) at 300 K for the conductivity that its lattice would have as a glass, which is roughly the least that it could have.", "Slack's formula gives 3.3 W/(m K) at 300 K, for 12 atoms in the primitive cell and a Grüneisen parameter of 2.05, which is only guessed from Poisson's ratio, 0.34. No scattering of phonons was calculated."]}, "run_times": {"this_calculation": ["The learned potential PET-OMat, finite-difference Hessian to precondition DFT's relaxation, 9 runs (12 atoms): 10 to 11 s each on 4 vCPUs (AMD EPYC), summing to 96 s.", "VASP, vdW-DF-cx relaxation in a fixed cell for the elastic constants, 9 runs (12 atoms, 150 k-points): from 2.5 min (2 steps) to 8.0 min (5 steps) on 16 vCPUs, summing to 50 min.", "Together these used 14 vCPU-hours."]}}